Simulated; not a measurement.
{"formula": "TaRu2P", "space_group": "Cmcm", "property": "orbital make-up of the electronic states", "method": {"name": "r²SCAN, with Löwdin's projections of the states", "program": "our DFT code", "known_error": "In our tests on 61 crystals, our DFT code and VASP agreed within 0.05 eV on a centre and 1 point on a share nine times in ten, but another choice of orbitals often changes a share by 10 to 60% of itself, and typically moves a centre by 0.1 eV, or by 0.3 for an early metal's d and 0.7 for a metal's p."}, "notes": ["Our DFT code projects the states on free atoms' orbitals, made orthogonal by Löwdin's method, and our own script averages over energy, so counts and shares are approximate.", "A shell's centre is the mean energy of the middle 80% of its filled states, over all its element's atoms, and its marks are the means around their 10% and 90% points. Its count includes its share of the bonds, so a formally empty shell has one too.", "Energies are from the Fermi level, and states are counted down to −12 eV, or −17 for Ta 5d and P 3p. A shell may have gaps between its marks, so its centre is a mean and needn't be a level. Weight in a distant band can pull a mark far out, and the centre too.", "Densities of states are of both spins, and are converged to about 5%, except beside narrow peaks and in dips. Those at the Fermi level are averaged over about 0.1 eV, so beside a steep edge they take in its tail.", "The rest of the states lies in shells that aren't named, such as most elements' outer s, or in no orbital, as between the atoms. Most metals' empty p shells aren't projected on, so their neighbours' counts and shares take in part of that weight.", "These states are calculated without spin–orbit coupling, which would split Ta 5d."], "caution": "The crystal's structure or ground state is in some doubt; see the notes after the results.", "structure": {"cell": {"a": 3.706, "b": 9.095, "c": 6.683}, "sites": [["Ta", "4c", 0, 0.0561, 0.25], ["Ru", "8f", 0, 0.3599, 0.0433], ["P", "4c", 0, 0.7749, 0.25]], "relaxed_in": "r²SCAN", "starting_structure": "a calculated one from the Alexandria database"}, "values": {"filled_shells": {"Ta 5d": {"electrons_per_atom": 3.9, "centre_eV": -2.96, "lower_mark_eV": -6.7, "upper_mark_eV": -0.8}, "Ru 4d": {"electrons_per_atom": 7.2, "centre_eV": -3.13, "lower_mark_eV": -6.0, "upper_mark_eV": -0.9}, "P 3p": {"electrons_per_atom": 3.4, "centre_eV": -5.96, "lower_mark_eV": -7.6, "upper_mark_eV": -2.3}}, "states_at_the_fermi_level_per_eV_per_atom": 0.36, "mean_states_per_eV_per_atom_in_ranges_from_the_fermi_level": {"−1.5 to 0 eV": 0.78, "−0.3 to 0 eV": 0.4, "0 to 0.3 eV": 0.41, "0 to 1.5 eV": 0.59}, "shares_at_the_fermi_level_percent": {"Ru 4d": 75, "Ta 5d": 15, "P 3p": 3, "the rest": 7}, "states_at_the_fermi_level_per_eV_per_atom_of_its_element": {"Ta 5d": 0.21, "Ru 4d": 0.55, "P 3p": 0.049}}, "ground_state": {"method": "r²SCAN", "program": "our DFT code", "energy_above_hull_meV_per_atom": 54, "magnetic_order": "none"}, "notes_on_the_results": {"notes": ["Within 1.5 eV of the Fermi level the density of states, per eV and atom and averaged over about 0.1 eV, is highest (1.13) at −1.05 eV. It stays above half of that from −2.98 to −0.48 eV, which reaches beyond those 1.5 eV. Within 1.5 eV of the Fermi level it is lowest (0.36) at +0.05 eV.", "The remaining notes are on the crystal's structure and ground state.", "The crystal lies 54 meV per atom above another structure of this formula, one built by analogy with a form of TaNi₂P, in space group Pnma."]}, "run_times": {"this_property": ["Our DFT code, r²SCAN single point with density of states (8 atoms, 600 k-points, 3,610-point k-mesh for the density of states): 21 s on 16 vCPUs (AMD EPYC)."]}}